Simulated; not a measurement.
{"formula": "Ra2CuBr6", "space_group": "P2_1/c", "property": "Bader charges", "method": {"name": "r²SCAN+U+rVV10 (U = 3 eV on Cu), with Bader's analysis of the density", "program": "our DFT code", "known_error": "In our tests on over 100 crystals, our DFT code's and VASP's mean charges of an element differed by 0.01 e in the median, and by about 0.3 e at most, in perchlorates, where our DFT code's match a calculation with all the electrons."}, "notes": ["Sites are numbered by element in the order of the structure's list, and are given only where an element's atoms differ by 0.05 e or more.", "A Bader charge is not an oxidation state: in a salt it's usually smaller, and in an alloy it also counts how the atoms share the space.", "Our own script averages the atoms' charges, and gives any maximum of the density on a bond between two like atoms of a non-metal or metalloid to those atoms.", "The values leave out spin–orbit coupling.", "The remaining notes are on the crystal's structure and ground state.", "Nearly all the compounds of Ra from which the hull is built are copies of like elements' compounds, so a missing competing phase is likelier than usual.", "In our tests on five chlorides and bromides, the gap in r²SCAN with a U was up to 1.5 eV too narrow.", "r²SCAN+U+rVV10 can choose the wrong magnetic order, or give one to a crystal that really has none."], "caution": "The crystal's structure or ground state is in some doubt; see the notes after the results.", "values": {"mean_charges_e": {"Ra": 1.61, "Cu": 0.82, "Br": -0.67}, "charges_of_unlike_sites_e": {"Br1": -0.62, "Br2": -0.76, "Br3": -0.64}, "mean_basin_volumes_Å3": {"Ra": 30.7, "Cu": 12.3, "Br": 37.2}}, "structure": {"cell": {"a": 6.852, "b": 8.542, "c": 12.182, "beta": 123.34}, "sites": [["Ra", "4e", 0.2898, 0.1072, 0.7383], ["Cu", "2a", 0, 0, 0], ["Br", "4e", 0.1658, 0.0052, 0.2361], ["Br", "4e", 0.2294, 0.6864, 0.0411], ["Br", "4e", 0.3399, 0.1544, 0.0344]], "relaxed_in": "r²SCAN+U+rVV10 (U = 3 eV on Cu)", "starting_structure": "a guess, made by putting other elements into another crystal's structure, with its cell estimated from like compounds, by learned potentials and a fit to DFT's volumes"}, "ground_state": {"method": "r²SCAN+U+rVV10", "program": "our DFT code", "energy_above_hull_meV_per_atom": 19, "magnetic_order": "ferromagnetic", "kind_of_order_is_decided_in_this_method": false}, "notes_on_the_results": {"notes": ["The remaining notes are on the crystal's structure and ground state.", "The magnetic order is undecided, since the lowest states are too close to rank with confidence."]}, "run_times": {"this_property": ["Our DFT code, r²SCAN+U+rVV10 single point with Bader charges (18 atoms, 72 k-points, spin-polarised): 58 s on 16 vCPUs (AMD EPYC)."]}}